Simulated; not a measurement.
{"formula": "Ca2ZrF8", "space_group": "I-42m", "property": "band gap under pressure", "method": {"name": "r²SCAN, from cells of slightly less and more volume with the shape and atoms relaxed, at 0 K", "program": "dft", "known_error": "In our tests of r²SCAN on nine mostly stiff crystals without moments, the gap's dE/d ln V was on average 1.0 eV from the measured one and its dE/dP 7 meV per GPa, though a soft crystal's error per GPa can be many times that."}, "notes": ["The remaining notes are on the crystal's structure and ground state.", "The gap of a halide in r²SCAN is typically 25 to 35% too narrow, by our tests."], "values": {"gap_slope_with_pressure_meV_per_GPa": 40.6, "gap_slope_with_log_volume_eV": -3.68, "least_direct_gap_slope_with_log_volume_eV": -3.68, "hydrostatic_bulk_modulus_GPa": 90.7}, "structure": {"cell": {"a": 5.2, "c": 11.217}, "sites": [["Ca", "4e", 0, 0, 0.3274], ["Zr", "2a", 0, 0, 0], ["F", "8i", 0.1792, 0.1792, 0.1633], ["F", "8i", 0.2393, 0.2393, 0.4442]], "relaxed_in": "r²SCAN", "starting_structure": "a calculated one, made by putting other elements into a structure from the Materials Project or the Crystallography Open Database and relaxing it with the learned potential PET-OMat"}, "ground_state": {"method": "r²SCAN", "program": "dft", "energy_above_hull_meV_per_atom": 35, "band_gap_eV": 7.31, "magnetic_order": "none"}, "notes_on_the_results": {"notes": ["With 2% less and more volume (steps of 0.02 in ln V), and the shape and atoms relaxed, the pressure changes by +1.90 and −1.73 GPa, which is a bulk modulus of 90.7 GPa. Each 1% of volume changes a by 0.39% and c by 0.21%.", "The r²SCAN gap changes by +74 meV when squeezed and by −74 meV when stretched, so dE/d ln V is −3.68 eV and dE/dP is 40.6 meV per GPa.", "The gap stays direct, so the least direct gap has nearly the same slope."]}, "run_times": {"this_property": ["r²SCAN relaxation in a fixed cell, 5 runs (11 atoms, 245 k-points): from 6 s (1 step) to 11 s (4 steps) on 16 vCPUs (AMD EPYC), summing to 43 s.", "r²SCAN single point with band energies, 3 runs (11 atoms, 75 k-points, bands at 41 k-points): 12 to 13 s each on 4 vCPUs (AMD EPYC), summing to 37 s.", "Together these used 14 vCPU-minutes."]}}